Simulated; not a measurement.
{"material": "amorphous B₃₀Y₂₆Zr₂₄Si₂₀ oxide", "nominal_atomic_percent": {"B": 11.03, "O": 63.24, "Si": 7.35, "Y": 9.56, "Zr": 8.82}, "how_its_cells_were_made": "The learned potential PET-MAD-S 1.6 cooled 6 melts of about 99 atoms (starting temperature 3900 to 4400 K) at 110 to 120 K/ps, with its pressure corrected to DFT's, to 45% of their starting temperature, and then to 300 K in a few ps. VASP, in r²SCAN+rVV10 without spin, then relaxed each glass's atoms and volume at 0 K. Springs kept the hot anions from pairing. So fast a quench leaves more disorder than a real glass has, and the composition may really crystallise or unmix.", "cell": "Number 1 of 6. One cell's values scatter about the glass's.", "atoms_in_the_cell": {"B": 11, "O": 62, "Si": 7, "Y": 9, "Zr": 9}, "structure": {"method": "A learned potential's quench, last relaxed in r²SCAN+rVV10 by our DFT code.", "cubic_cell_side_angstrom": 10.678, "positions_angstrom": {"B": [[5.76, 9.29, 2.72], [9.7, 5.13, 1.81], [8.11, 2.27, 3.9], [7.33, 0.23, 7.39], [3.58, 2.85, 4.24], [2.78, 10.59, 7.09], [2.18, 1.6, 8.59], [9.95, 5.03, 8.01], [1.74, 8.57, 1.56], [6.09, 0.28, 0.24], [3.03, 5.63, 8.45]], "O": [[6.94, 3.43, 0.52], [10.57, 10.41, 3.44], [0.44, 5.53, 7.53], [9.03, 4.7, 6.94], [8.46, 2.17, 9.42], [4.01, 6.22, 5.58], [9.18, 8.15, 3.34], [2.59, 9.28, 7.33], [0.54, 2.19, 3.67], [6.95, 9.58, 3.35], [7.2, 3.3, 3.54], [9.37, 4.96, 9.23], [4.78, 10.25, 2.61], [1.78, 8.38, 2.93], [1.63, 7.34, 5.48], [4.5, 3.76, 0.13], [5.23, 7.81, 8.4], [2.65, 6.77, 7.78], [3.12, 2.9, 2.97], [4.12, 5.88, 1.51], [10.59, 7.26, 9.65], [1.3, 1.79, 9.62], [9.9, 0.83, 0.46], [7.28, 0.54, 0.82], [0.23, 4.67, 4.97], [7.95, 7.38, 8.32], [0.51, 8.98, 1.03], [6.83, 9.77, 7.89], [4.18, 8.84, 4.84], [9.83, 3.74, 1.71], [3.24, 5.83, 9.81], [5.29, 1.44, 10.6], [6.35, 7.87, 6.18], [8.31, 5.34, 4.62], [2.1, 0.36, 4.42], [6.11, 3.27, 8.63], [6.52, 6.47, 10.62], [10.64, 9.7, 9.09], [8.59, 2.19, 5.18], [8.69, 0.5, 7.36], [8.83, 8.59, 0.19], [8.53, 5.73, 1.41], [9.72, 7.07, 5.75], [4.7, 2.08, 4.57], [1.75, 0.84, 7.47], [2.09, 4.06, 0.91], [5.58, 9.77, 10.65], [6.51, 3.89, 6.09], [1.88, 0.67, 1.76], [0.09, 5.77, 2.32], [5.57, 7.94, 2.41], [10.18, 2.39, 7.47], [8.5, 1.47, 2.87], [2.98, 3.4, 5.37], [2.36, 5.37, 3.77], [3.46, 1.94, 8.79], [6.56, 1.29, 7.0], [3.9, 0.42, 6.52], [6.02, 5.58, 3.84], [2.81, 8.31, 0.82], [0.01, 9.57, 5.99], [3.2, 4.52, 7.72]], "Si": [[1.13, 0.76, 3.15], [10.38, 8.69, 10.34], [9.64, 5.46, 5.59], [5.8, 2.95, 10.15], [3.36, 4.93, 0.46], [6.7, 8.17, 7.74], [6.9, 4.47, 4.65]], "Y": [[4.75, 7.85, 10.66], [0.59, 7.96, 7.5], [3.0, 1.92, 0.53], [6.33, 5.21, 1.65], [4.63, 2.68, 6.93], [10.51, 1.07, 5.71], [8.81, 9.94, 2.07], [7.34, 7.55, 4.25], [3.59, 7.1, 3.44]], "Zr": [[8.06, 2.74, 7.38], [1.16, 4.08, 2.95], [4.05, 0.12, 4.39], [4.08, 7.87, 6.61], [8.61, 2.24, 0.91], [10.11, 1.02, 9.07], [2.15, 5.33, 5.92], [8.49, 6.6, 10.1], [0.2, 8.41, 4.37]]}}, "density": {"method": "The volume that VASP's r²SCAN+rVV10 gave after the learned potential's quench.", "known_error": "It was 4% from the measured density (root mean square) in 45 oxide glasses and dense films.", "g_per_cm3": 3.99}, "thermal_conductivity": {"method": "Calculated by the harmonic theory of Allen and Feldman, in r²SCAN+rVV10 without spin, by our plane-wave PAW DFT code. That relaxed the cell's atoms again at its volume, to 0.003 eV/Å, and found its force constants by perturbation theory, at 500 eV and Γ. They were interpolated to 4×4×4 wavevectors, with the long-ranged forces of the Born charges. A mode's diffusivity sums its couplings to the others by the heat flux, and we gave that sum's delta function a Gaussian's standard deviation of 1.3 meV, which is four spacings of the lower half of the modes. The modes have Bose–Einstein statistics, and the structure is frozen at every temperature. Anharmonicity, the long free paths of sound waves, any electrons' heat and a film's interfaces are left out.", "known_error": "It usually reads low, and it failed its check on films. For about 55 bulk oxide glasses at room temperature, it gave a median 0.8 of the measured value, and 0.65 to 1.1 for eight in ten. About a quarter of those were measured as diffusivities, which we multiplied by our own heat capacities. For 19 oxide and nitride films the median was 0.8 too, but that range was 0.5 to 1.6, and it predicted the changes between one laboratory's films no better than assuming none. In–Zn and In–Ga–Zn oxides read 0.45 to 0.75, and no oxide of Hf or Zr could be checked. Other temperatures are nearly unchecked, and the cold values can be much lower still, as Si₃N₄'s was at 100 K.", "at_300_k_w_per_m_k": 0.709, "along_x_y_and_z_at_300_k_w_per_m_k": [0.685, 0.698, 0.744], "by_temperature_w_per_m_k": {"100 K": 0.384, "150 K": 0.517, "200 K": 0.605, "250 K": 0.666, "300 K": 0.709, "400 K": 0.764, "500 K": 0.797, "600 K": 0.818}}, "dielectric_response": {"method": "Perturbation theory in r²SCAN+rVV10 by our DFT code, on a shifted 2×2×2 mesh, with the ions' part from the harmonic modes at Γ. One soft mode can dominate that part in a cell.", "known_error": "These weren't themselves checked against measurements. In 356 oxide cells both constants were a median 2% above those of a method in VASP, whose static constant erred by about 25% against measured oxides. That one was 1.6 to 1.8 times too high for five of nine films with much La or Zr, and only 0.4 to 0.6 of the four highest measured constants, those of Nb₂O₅, SrTa₂O₆, LaLuO₃ and a bismuth borate.", "electronic_dielectric_constant": 3.32, "static_dielectric_constant": 11.6, "mean_born_charges_e": {"B": 2.29, "O": -2.02, "Si": 3.35, "Y": 3.8, "Zr": 4.68}}, "run_times": ["r²SCAN+rVV10 relaxation, perturbation theory with a field and Allen–Feldman sums in our DFT code (98 atoms): 417 s on 16 vCPUs (AMD EPYC)."]}